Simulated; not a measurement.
{"formula": "Y3ZrZn4", "space_group": "P4/mmm", "property": "Bader charges", "method": {"name": "r²SCAN, with Bader's analysis of the density", "program": "our DFT code", "known_error": "In our tests on over 100 crystals, our DFT code's and VASP's mean charges of an element differed by 0.01 e in the median, and by about 0.3 e at most, in perchlorates, where our DFT code's match a calculation with all the electrons."}, "notes": ["Sites are numbered by element in the order of the structure's list, and are given only where an element's atoms differ by 0.05 e or more.", "A Bader charge is not an oxidation state: in a salt it's usually smaller, and in an alloy it also counts how the atoms share the space.", "Our own script averages the atoms' charges, and gives any maximum of the density on a bond between two like atoms of a non-metal or metalloid to those atoms.", "Electrons between the atoms, as in an electride, count as an atom's unless the density has a maximum there."], "caution": "The crystal's structure or ground state is in some doubt; see the notes after the results.", "values": {"mean_charges_e": {"Y": 1.47, "Zr": 1.05, "Zn": -1.37}, "charges_of_unlike_sites_e": {"Zn1": -1.5, "Zn2": -1.23}, "mean_basin_volumes_Å3": {"Y": 17.4, "Zr": 18.1, "Zn": 25.4}}, "structure": {"cell": {"a": 3.515, "c": 13.907}, "sites": [["Y", "1a", 0, 0, 0], ["Y", "2g", 0, 0, 0.2598], ["Zr", "1b", 0, 0, 0.5], ["Zn", "2h", 0.5, 0.5, 0.13], ["Zn", "2h", 0.5, 0.5, 0.3925]], "relaxed_in": "r²SCAN", "starting_structure": "a calculated one from the Alexandria database"}, "ground_state": {"method": "r²SCAN", "program": "our DFT code", "energy_above_hull_meV_per_atom": 21, "magnetic_order": "antiferromagnetic"}, "notes_on_the_results": {"notes": ["The remaining notes are on the crystal's structure and ground state.", "DFT often gives a metal weak moments that the real one lacks, so this one's may not be real."]}, "run_times": {"this_property": ["Our DFT code, r²SCAN single point with Bader charges (32 atoms, 200 k-points, spin-polarised): 89 s on 16 vCPUs (AMD EPYC)."]}}